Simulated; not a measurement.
{"formula": "La6SiP4", "space_group": "Cmcm", "property": "magnetic ground state among collinear orders", "method": {"name": "r²SCAN+rVV10", "program": "dft", "known_error": "On metals with no moment on V to Ni or in an f shell in our tests, it told rightly whether a magnet has a net moment or is an antiferromagnet in 4 of 7, gave moments to 7 of 18 that have no magnetic order, and made weak magnets' moments several times too large. Its competing phases and elements may have used any of our builds. Put on one zero, their energies agreed within 0.13 meV per atom in nine of ten, but about one magnetic run in fifty ended in another state."}, "notes": ["The moments are spins alone, and a site's is that within a sphere whose radius is about 0.4 of its atom's shortest bond.", "A label such as La2 counts that element's sites, in the structure's order."], "caution": "Some of these results are doubtful; see the notes after them.", "structure": {"cell": {"a": 4.266, "b": 13.978, "c": 21.474}, "sites": [["La", "4a", 0, 0, 0], ["La", "4c", 0, 0.1813, 0.25], ["La", "8f", 0, 0.2751, 0.5828], ["La", "8f", 0, 0.4528, 0.1644], ["Si", "4c", 0, 0.8374, 0.25], ["P", "8f", 0, 0.0896, 0.1273], ["P", "8f", 0, 0.3623, 0.0431]], "relaxed_in": "r²SCAN+rVV10", "starting_structure": "a calculated one from the Alexandria database"}, "values": {"magnetic_order": "antiferromagnetic", "kind_of_order_is_decided_in_this_method": true, "net_moment_μB_per_formula_unit": 0.0, "site_moments_μB": {"La2": [0.08, -0.08], "La3": [0.01, -0.01], "La4": [0.04, -0.04], "Si": [0.02, -0.02]}, "list_of_orders": [{"order": "spins opposed in none of the La4–La4 pairs at 4.27 Å and half at 7.18 Å", "energy_meV_per_magnetic_atom": -1.5}, {"order": "the ground state's order (spins opposed in none of the La4–La4 pairs at 4.27 Å and all at 7.18 Å)", "energy_meV_per_magnetic_atom": -1.5}, {"order": "parallel spins", "energy_meV_per_magnetic_atom": 0}, {"order": "spins opposed in all of the La4–La4 pairs at 4.27 Å and none at 7.18 Å", "energy_meV_per_magnetic_atom": 4.1}]}, "ground_state": {"method": "r²SCAN+rVV10", "program": "dft", "energy_above_hull_meV_per_atom": 2}, "notes_on_the_results": {"notes": ["By their coarse meshes of k-points, the list's energies can be several meV off.", "Spins are parallel out to 6.00 Å, and opposed in all of the La4–La4 pairs at 7.18 Å and in none of the La2–La2 pairs at 7.31 Å. Each spin is spread over several atoms or lies between them. The spin density's absolute value adds up to 0.86 μB per formula unit, and the moments within atomic spheres, without their signs, to 0.21. The state that counts as parallel spins has a net moment of 0.77 μB per formula unit. DFT often gives a metal weak moments that the real one lacks, so this one's may not be real.", "This is the lowest state found from 17 collinear starts. The list's distances and energies, per magnetic atom, are from rougher runs with fewer k-points, on the structure relaxed from parallel spins. With the full k-points, and relaxed only where that promised a gain, this state lies 1.7 meV per magnetic atom below parallel spins. Relaxing this order promised next to no gain, so its structure is the one to which the parallel start relaxed. Most of the moment lies outside the spheres of the atoms that count as magnetic, so these energies aren't couplings between those atoms' spins. The list leaves out the starts that lost their opposed spins, or that were compared only on other k-points, and some higher states. With the full k-points, the start that is lowest in the list ends 0.8 meV per magnetic atom above this order, before either is relaxed. On the structure relaxed from parallel spins, this order lies 1.7 meV per magnetic atom below them with the full k-points, and 1.8 below them with a finer mesh. The atoms that count as magnetic here are half of the La."]}}